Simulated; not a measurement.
{"material": "rutile TiO₂ with 2 P for Ti and 2 N for O in 8 formula units, in the lowest arrangement found, stress-free", "wanted": "its energy against competing phases", "series": ["rutile TiO₂ with 2 M for Ti and 2 N for O in 8 formula units, in the lowest arrangement found, stress-free: M changes", "rutile TiO₂ with n times 1 P for Ti and 1 N for O, in the lowest arrangement found, stress-free: the share changes"], "method": "Plane-wave PAW DFT in VASP 6.6.1 (a patched build, r10), at 0 K and without spin, in a neutral periodic cell, Ti₆P₂O₁₄N₂. It has a cutoff of 600 eV, mostly the GW potentials, a correction for Pulay stress, and 16 k-points, moved a quarter of a step off Γ. The learned potential PET-MAD relaxed all 96 distinct arrangements of the added and missing atoms. It then searched for distortions from 222 shaken starts, and PBEsol relaxed its lowest 6 minima and went on from the lowest. The arrangements had two searches, of which the second and longer favoured symmetric ones, and replaced the first only if PBEsol put it 3 meV per formula unit lower. Each functional relaxed the atoms and the lattice itself, and went on downhill wherever a vibration at Γ was unstable, alone or with a strain, whose stiffness was taken from the learned potential. So only distortions with this cell's period were tried. Each other phase has its own search and relaxations, in a cell and on a k-mesh of its own. The α-PbO₂-type cell had no test of its vibrations in DFT. HSE06's energies are for the r²SCAN+rVV10 structures, as PBEsol's on a fine k-mesh plus the hybrid's change from it on a coarse one.", "definitions": "A formula unit is that of the undoped host, TiO₂, with its share of any added or missing atoms. Energies have no zero-point or thermal part, and no surfaces. A cell's framework is the bonds of the cations on Ti's sites, up to 1.3 times each one's mean length. The cell counts as its phase while it keeps most of the ideal framework's bonds, gains few others, and keeps roughly its shape, so it may be tilted, distorted, or rebuilt around a dopant. Coordinations are Hoppe's effective ones.", "known_errors": ["Against measurements, where the first method is judged by marks that were set beforehand.", "The enthalpy from undoped rutile to anatase, brookite and α-PbO₂-type TiO₂, in r²SCAN+rVV10, PBEsol, the LDA and HSE06: 3 changes are off by 169%, 287%, 240% and 305% of their mean size (mark 50%); the sign is right in 0, 0, 0 and 0 of 3 (mark 100%). That misses.", "Every method here puts undoped anatase, brookite and α-PbO₂-type TiO₂ below rutile, though all three are measured to lie above it.", "In four cases, finer k-meshes moved these energies by up to 1.5 meV per formula unit (6% of that difference), and HSE06's by up to 4 meV (1% of that one).", "A doped cell is one arrangement, and not an average over them. So the arrangement, and the cell's shape, can decide the sign of a change, and of a trend with the share.", "The learned potential slightly favours polar forms. Of the first 135 cells that were searched again from another seed, two ended lower, by 1 and 4 meV per formula unit. "], "doubts": ["Some of these results are doubtful; see the notes after them."], "the anatase phase's energy over the rutile one's, in meV per formula unit": {"r²SCAN+rVV10": -65.6, "PBEsol": -91.2, "LDA": -74.7, "HSE06": -127.6, "methods_agree_on_the_sign": "yes"}, "the α-PbO₂-type phase's energy over the rutile one's, in meV per formula unit": {"r²SCAN+rVV10": 10.7, "PBEsol": 31.0, "LDA": 27.2, "HSE06": 14.9, "methods_agree_on_the_sign": "yes"}, "changes": {"from": "rutile TiO₂, stress-free", "the anatase phase's energy over the rutile one's, in meV per formula unit": {"r²SCAN+rVV10": -61.3, "PBEsol": -28.4, "LDA": -40.1, "HSE06": -36.3, "methods_agree_on_the_sign": "yes"}, "the α-PbO₂-type phase's energy over the rutile one's, in meV per formula unit": {"r²SCAN+rVV10": 37.3, "PBEsol": 53.4, "LDA": 55.7, "HSE06": 21.1, "methods_agree_on_the_sign": "yes"}}, "each_phase_in_r²SCAN+rVV10": {"rutile": {"space_group": "C2", "a_b_c_A": [4.633, 4.633, 2.992], "volume_per_formula_unit_A3": 31.88, "mean_bond_A_and_coordination": {"Ti": [1.952, 5.3], "P": [1.559, 3.9]}, "framework's_bonds": {"ideal": 48, "lost": 4, "new": 2}, "largest_shift_from_an_ideal_site_A": 0.85, "HSE06_gap_eV": 3.68}, "anatase": {"space_group": "P2_1", "a_b_c_A": [3.721, 3.721, 9.881], "volume_per_formula_unit_A3": 33.98, "mean_bond_A_and_coordination": {"Ti": [1.932, 5.4], "P": [1.584, 3.9]}, "framework's_bonds": {"ideal": 48, "lost": 4, "new": 0}, "largest_shift_from_an_ideal_site_A": 1.0, "HSE06_gap_eV": 3.3}, "α-PbO₂-type": {"space_group": "P2_1", "a_b_c_A": [4.666, 5.479, 5.001], "volume_per_formula_unit_A3": 31.91, "mean_bond_A_and_coordination": {"Ti": [1.916, 4.8], "P": [1.566, 4.0]}, "framework's_bonds": {"ideal": 48, "lost": 6, "new": 0}, "largest_shift_from_an_ideal_site_A": 0.76, "HSE06_gap_eV": 3.41}}, "notes_on_the_results": {"doubts": ["The rutile cell is partly rebuilt, since its framework has 2 bonds that the ideal phase lacks.", "From some starts the learned potential relaxed the anatase cell into another structure, which it put about 28 meV per formula unit lower, so that cell is probably only metastable.", "From some starts the learned potential relaxed the α-PbO₂-type cell into another structure, which it put about 175 meV per formula unit lower, so that cell is probably only metastable."]}, "run_times": ["a search with the learned potential PET-MAD, 4 runs (24 atoms): 184 to 513 s each on 16 vCPUs (AMD EPYC).", "a search with the learned potential PET-MAD, 3 runs (24 atoms): 261 to 347 s each on 32 vCPUs (AMD EPYC, Intel Xeon).", "PBEsol relaxation in VASP, 22 runs (24 atoms): 101 to 1,282 s each on 16 vCPUs (AMD EPYC, Intel Xeon).", "PBEsol forces on displaced atoms in VASP, 9 runs (24 atoms): 797 to 1,278 s each on 16 vCPUs (AMD EPYC, Intel Xeon).", "r²SCAN+rVV10 relaxation in VASP, 4 runs (24 atoms): 417 to 1,213 s each on 16 vCPUs (AMD EPYC, Intel Xeon).", "PBEsol permittivity and Born charges by perturbation theory in VASP, 3 runs (24 atoms): 562 to 1,281 s each on 16 vCPUs (AMD EPYC, Intel Xeon).", "r²SCAN+rVV10 forces on displaced atoms in VASP, 11 runs (24 atoms): 323 to 1,176 s each on 16 vCPUs (AMD EPYC, Intel Xeon).", "r²SCAN+rVV10 relaxation under constant forces in VASP (24 atoms): 823 s on 16 vCPUs (AMD EPYC).", "r²SCAN+rVV10 levels on a fine mesh in VASP (24 atoms): 403 s on 16 vCPUs (AMD EPYC).", "PBEsol relaxation under constant forces in VASP (24 atoms): 295 s on 16 vCPUs (AMD EPYC).", "PBEsol levels on a fine mesh in VASP, 4 runs (24 atoms): 292 to 387 s each on 16 vCPUs (AMD EPYC).", "LDA relaxation in VASP, 3 runs (24 atoms): 89 to 659 s each on 16 vCPUs (AMD EPYC).", "LDA forces on displaced atoms in VASP, 6 runs (24 atoms): 237 to 706 s each on 16 vCPUs (AMD EPYC, Intel Xeon).", "LDA permittivity and Born charges by perturbation theory in VASP (24 atoms): 1,108 s on 16 vCPUs (AMD EPYC).", "LDA relaxation under constant forces in VASP (24 atoms): 299 s on 16 vCPUs (AMD EPYC).", "LDA levels on a fine mesh in VASP (24 atoms): 458 s on 16 vCPUs (AMD EPYC).", "HSE06 single point in VASP, 3 runs (24 atoms): 542 to 822 s each on 32 vCPUs (AMD EPYC, Intel Xeon).", "dielectric-dependent hybrid single point in VASP (24 atoms): 513 s on 32 vCPUs (AMD EPYC).", "a relaxation with the learned potential PET-MAD, 2 runs (24 atoms): 37 to 67 s each on 8 vCPUs (AMD EPYC)."]}